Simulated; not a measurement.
{"formula": "GdInO3", "space_group": "Pnma", "property": "magnetic ground state among collinear orders", "method": {"name": "r²SCAN", "program": "dft", "known_error": "On compounds whose moments are Gd's in our tests, it told rightly whether a magnet has a net moment or is an antiferromagnet in 74 of 88, and gave a net moment to 14 of the 68 antiferromagnets. Its competing phases and elements may have used one too. Put on one zero, their energies agreed within 0.13 meV per atom in nine of ten, but about one magnetic run in fifty ended in another state."}, "notes": ["The moments are spins alone, and a site's is that within a sphere whose radius is about 0.4 of its atom's shortest bond.", "The gap in r²SCAN is typically 20 to 30% too narrow, by our tests."], "caution": "Some of these results are doubtful; see the notes after them.", "structure": {"cell": {"a": 5.863, "b": 8.125, "c": 5.542}, "sites": [["Gd", "4c", 0.0637, 0.25, 0.4786], ["In", "4a", 0, 0, 0], ["O", "4c", 0.4379, 0.25, 0.6361], ["O", "8d", 0.1919, 0.5704, 0.6879]], "relaxed_in": "r²SCAN", "starting_structure": "a guess, made by putting other elements into a known structure and scaling its cell"}, "values": {"magnetic_order": "antiferromagnetic", "kind_of_order_is_decided_in_this_method": false, "net_moment_μB_per_formula_unit": 0.0, "site_moments_μB": {"Gd": [6.85, -6.85]}, "list_of_orders": [{"order": "the ground state's order (spins opposed in all of the Gd–Gd pairs at 3.87 Å, all at 4.14 Å, all at 4.20 Å and none at 5.38 Å)", "energy_meV_per_magnetic_atom": -1.0}, {"order": "spins opposed in all of the Gd–Gd pairs at 3.87 Å, half at 4.14 Å, all at 4.20 Å and half at 5.38 Å", "energy_meV_per_magnetic_atom": -0.8}, {"order": "spins opposed in all of the Gd–Gd pairs at 3.87 Å, none at 4.14 Å, all at 4.20 Å and all at 5.38 Å", "energy_meV_per_magnetic_atom": -0.7}, {"order": "spins opposed in half of the Gd–Gd pairs at 3.87 Å, all at 4.14 Å, half at 4.20 Å and half at 5.38 Å", "energy_meV_per_magnetic_atom": -0.5}, {"order": "parallel spins", "energy_meV_per_magnetic_atom": 0}]}, "ground_state": {"method": "r²SCAN", "program": "dft", "energy_above_hull_meV_per_atom": 26}, "notes_on_the_results": {"notes": ["By their coarse meshes of k-points, the list's energies can be several meV off.", "The crystal lies 26 meV per atom above another structure of this formula, a measured one (COD 7237332) in space group P6_3cm.", "The magnetic order is undecided, since the lowest states are too close to rank with confidence. One of them has a net moment of 3.5 μB per formula unit, and the values are for another. Spins are opposed in all of the Gd–Gd pairs at 3.87 Å and in all at 4.14 Å. The spins form alternating (011) layers, 2.1 to 2.5 Å apart. The pairs that O bridges at over 140° are Gd–O–Gd at 5.38 Å (152°), all parallel.", "This is the lowest state found from 14 collinear starts. The list's distances and energies, per Gd, are from rougher runs with fewer k-points, on the structure relaxed from parallel spins. With the full k-points, and relaxed only where that promised a gain, this state lies 1.0 meV per Gd below parallel spins. Relaxing this order promised next to no gain, so its structure is the one to which the parallel start relaxed. In the rougher runs, an opposed order at −0.7 meV per Gd has a gap in r²SCAN that is 0.08 eV wider than parallel spins'. The list leaves out further states, from −0.5 up."]}}